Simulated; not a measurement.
{"formula": "Na2AuBi", "space_group": "Cmcm", "property": "infrared spectrum", "method": {"name": "r²SCAN+rVV10, from the harmonic vibrations at Γ and the Born charges, with the response to a field in r²SCAN", "program": "dft", "known_error": "In our tests of r²SCAN on 200 measured infrared and Raman lines of 41 crystals, half of the frequencies were within 1.6% and nine in ten within 7%, soft ones worst, but no intensity was compared with a measurement."}, "notes": ["By symmetry, the optical modes are 3Ag + 3B1g + B2g + 2B3g, seen in Raman spectra alone; 3B1u + 4B2u + 3B3u, seen in infrared spectra alone; and 2Au, seen in neither.", "Only a few kinds of bond are examined in naming a mode's motion, so it may also stretch others.", "The lines are at their harmonic, transverse frequencies. Stability away from Γ wasn't calculated. Intensities are areas, averaged over directions and for a mole of the formula as it's written. A relative one has the largest as 100, and is null where symmetry forbids the line. Brackets give the direction of the field that is absorbed. Only the main shares of the kinetic energy are given.", "The remaining notes are on the crystal's structure and ground state.", "The ground state's two gaps alone don't show whether spin–orbit coupling has inverted the bands.", "Without spin–orbit coupling, the gap in r²SCAN+rVV10 of a compound of Pb, Bi or Po can be far wider than the real one, as it is in PbTe and Bi₂Te₃.", "With spin–orbit coupling a gap in r²SCAN+rVV10 is usually too narrow, unless the bands are inverted, so it needn't be nearer the real one than the gap without."], "caution": "Some of these results are doubtful; see the notes after them.", "values": {"infrared_active_lines": 10, "strongest_line_cm-1": 123, "its_intensity_km_per_mol": 170, "total_intensity_km_per_mol": 540, "highest_polar_longitudinal_frequency_cm-1": 189, "lines": [{"frequency_cm-1": 40, "symmetry": "Au", "relative_intensity": null, "raman_active": false, "kinetic_energy": "Au 98%"}, {"frequency_cm-1": 42, "symmetry": "B1u (∥ c)", "relative_intensity": 1, "raman_active": false, "kinetic_energy": "Au 77%, Bi 22%"}, {"frequency_cm-1": 45, "symmetry": "B3u (∥ a)", "relative_intensity": 3, "raman_active": false, "kinetic_energy": "Au 56%, Bi 36%"}, {"frequency_cm-1": 57, "symmetry": "B1g", "relative_intensity": null, "raman_active": true, "kinetic_energy": "Bi 94%"}, {"frequency_cm-1": 71, "symmetry": "B3g", "relative_intensity": null, "raman_active": true, "kinetic_energy": "Bi 96%"}, {"frequency_cm-1": 74, "symmetry": "B2u (∥ b)", "relative_intensity": 28, "raman_active": false, "kinetic_energy": "Au 73%, Bi 23%"}, {"frequency_cm-1": 80, "symmetry": "B1g", "relative_intensity": null, "raman_active": true, "kinetic_energy": "Na 100%"}, {"frequency_cm-1": 87, "symmetry": "Ag", "relative_intensity": null, "raman_active": true, "kinetic_energy": "Na 80%, Bi 20%"}, {"frequency_cm-1": 87, "symmetry": "B2u (∥ b)", "relative_intensity": 62, "raman_active": false, "kinetic_energy": "Na 88%"}, {"frequency_cm-1": 97, "symmetry": "B1u (∥ c)", "relative_intensity": 15, "raman_active": false, "kinetic_energy": "Na 67%, Au 33%"}, {"frequency_cm-1": 102, "symmetry": "B3u (∥ a)", "relative_intensity": 21, "raman_active": false, "kinetic_energy": "Na 96%"}, {"frequency_cm-1": 106, "symmetry": "Au", "relative_intensity": null, "raman_active": false, "kinetic_energy": "Na 98%"}, {"frequency_cm-1": 109, "symmetry": "Ag", "relative_intensity": null, "raman_active": true, "kinetic_energy": "Bi 74%, Na 26%", "motion": "stretches Au–Bi"}, {"frequency_cm-1": 123, "symmetry": "B1u (∥ c)", "relative_intensity": 100, "raman_active": false, "kinetic_energy": "Au 46%, Bi 32%, Na 22%", "motion": "stretches Au–Bi"}, {"frequency_cm-1": 149, "symmetry": "B2g", "relative_intensity": null, "raman_active": true, "kinetic_energy": "Na 100%"}, {"frequency_cm-1": 151, "symmetry": "B2u (∥ b)", "relative_intensity": 12, "raman_active": false, "kinetic_energy": "Au 65%, Na 18%, Bi 17%", "motion": "stretches Au–Bi"}, {"frequency_cm-1": 167, "symmetry": "B3g", "relative_intensity": null, "raman_active": true, "kinetic_energy": "Na 96%"}, {"frequency_cm-1": 170, "symmetry": "B3u (∥ a)", "relative_intensity": 61, "raman_active": false, "kinetic_energy": "Na 87%"}, {"frequency_cm-1": 171, "symmetry": "B1g", "relative_intensity": null, "raman_active": true, "kinetic_energy": "Na 94%"}, {"frequency_cm-1": 186, "symmetry": "B2u (∥ b)", "relative_intensity": 15, "raman_active": false, "kinetic_energy": "Na 79%"}, {"frequency_cm-1": 194, "symmetry": "Ag", "relative_intensity": null, "raman_active": true, "kinetic_energy": "Na 95%"}]}, "structure": {"cell": {"a": 9.35, "b": 7.644, "c": 5.822}, "sites": [["Na", "8g", 0.1798, 0.3265, 0.25], ["Au", "4a", 0, 0, 0], ["Bi", "4c", 0, 0.6913, 0.25]], "relaxed_in": "r²SCAN+rVV10", "starting_structure": "a calculated one from the Materials Project"}, "ground_state": {"method": "r²SCAN+rVV10", "program": "dft", "energy_above_hull_meV_per_atom": 0, "magnetic_order": "none"}, "notes_on_the_results": {"notes": ["The Born charges, as means over directions and each element's atoms, are 1.17 for Na, 0.55 for Au and −2.88 for Bi. A line's dipole needn't follow from the mean Born charges, since their principal values run from −0.79 to 2.72 for Au and from −3.85 to −1.66 for Bi.", "Spin–orbit coupling more than halves the gap in r²SCAN+rVV10, so these values, which leave it out, may be far off.", "The remaining notes are on the crystal's structure and ground state.", "Learned potentials relaxed some other structures of this formula and put them higher, and DFT didn't calculate them, so one may still be lower."]}, "run_times": {"this_property": ["r²SCAN+rVV10 finite-difference Γ-point phonons with their ground state (8 atoms, 180 k-points): 2.4 min on 16 vCPUs (Intel Xeon).", "r²SCAN DFPT permittivity and Born charges with their ground state (8 atoms, 180 k-points, 2,880-point k-mesh for the density and further k-points of its own for the field's response): 2.2 min on 16 vCPUs (AMD EPYC).", "Together these used 73 vCPU-minutes."]}}